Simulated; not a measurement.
{"formula": "Fr3Mg2F7", "space_group": "I4/mmm", "property": "band gap", "method": {"name": "HSE06, without phonons or spin–orbit coupling, but for the values that name the coupling", "program": "dft"}, "notes": ["The change that spin–orbit coupling makes to the gap is from HSE06 made self-consistent with it.", "Coordinates of k are in the reciprocal axes of the conventional cell.", "The remaining notes are on the crystal's structure and ground state.", "Nearly all the compounds of Fr from which the hull is built are copies of like elements' compounds, so a missing competing phase is likelier than usual."], "values": {"band_gap_eV": 7.48, "gap_type": "indirect", "valence_top_at": "zone-boundary point k = (0.5, 0.5, 0)", "conduction_bottom_at": "Γ", "least_direct_gap_eV": 7.58, "least_direct_gap_at": "Γ", "band_gap_with_spin_orbit_eV": 6.78, "gap_type_with_spin_orbit": "indirect, but nearly direct", "least_direct_gap_with_spin_orbit_eV": 6.8}, "structure": {"cell": {"a": 4.243, "c": 23.793}, "sites": [["Fr", "2a", 0, 0, 0], ["Fr", "4e", 0, 0, 0.1862], ["Mg", "4e", 0, 0, 0.4114], ["F", "2b", 0, 0, 0.5], ["F", "4e", 0, 0, 0.3291], ["F", "8g", 0, 0.5, 0.0908]], "relaxed_in": "r²SCAN", "starting_structure": "a guess, made by putting other elements into another crystal's structure, with its cell estimated from like compounds, by learned potentials and a fit to DFT's volumes"}, "ground_state": {"method": "r²SCAN", "program": "dft", "energy_above_hull_meV_per_atom": 48, "band_gap_eV": 6.56, "band_gap_with_spin_orbit_eV": 6.03, "magnetic_order": "none"}, "notes_on_the_results": {"on_the_method": {"known_error": "In our tests on 19 halides to which it gave over 6 eV, HSE06 was 2 eV narrower than the measured gap on average."}}, "run_times": {"this_property": ["HSE06 single point with band energies, 2 runs (12 atoms, 25 k-points): 12 s (bands at 1 k-point) and 29 s (bands at 4 k-points) on 16 vCPUs (Intel Xeon).", "HSE06+SOC single point with band energies (12 atoms, 25 k-points, bands at 1 k-point): 6.7 min on 32 vCPUs (Intel Xeon).", "Together these used 3.7 vCPU-hours."]}}